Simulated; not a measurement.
{"reaction": "[Sc(OtBu)3]2 → 2 Sc(OtBu)3", "what": "Splitting the dimer of tris(tert-butoxo)scandium, in the gas", "ligands": {"OtBu": "tert-butoxo"}, "about": "Each species is calculated as one uncharged molecule in vacuum, in its lowest form found, whatever its form in a real solid, liquid or vapour. Molecules are chosen to fill series, and some have never been made.", "series": ["Splitting the dimer of M(OtBu)3, in the gas", "Splitting the dimer of ScZ3, in the gas"], "method": {"program": "The DFT code, in Gaussian basis sets, with all electrons and scalar relativity (X2C).", "structures": "Shapes, conformers and spins were searched with the learned potential OrbMol-v2. The lowest few of each spin were then relaxed in PBE0-D3(BJ), which also gave the harmonic vibrations. That used x2c-TZVPPall on C and H, and the energies' basis on other atoms.", "energies": "Single points on those structures, each with a search for lower electronic states, in x2c-TZVPPall (quadruple zeta from K on) with added diffuse functions, and with no counterpoise correction. Open shells are unrestricted, and so is a singlet where that lowers it. Each species has the spin that is lowest in ωB97M-V, which is the main method. ωB97M(2) is a double hybrid.", "thermal_terms": "An ideal gas at 1 bar, of rigid rotors with PBE0-D3(BJ)'s unscaled harmonic vibrations. The entropy of modes under about 100 cm⁻¹ is damped by Grimme's formula. Only one conformer counts, so entropies and free energies of floppy molecules are rough. All the methods share these terms, and the spin–orbit shift.", "charges_and_bond_orders": "Intrinsic charges and spin populations come from the DFT code's own form of intrinsic atomic orbitals, and bond orders are Wiberg–Mayer indices in similar orbitals.", "spin_orbit_coupling": "Only degenerate radicals' first-order lowering is counted, from their PBE0 orbitals, or for a free atom from the DFT code's built-in PBE atom."}, "check_against_measurements": "This reaction counts as unchecked, as the check had too few cases like it. On 20 measured enthalpies of splitting dimers (halides of Li, Na, K, Al, Ga, In, Sn and Fe, and Al2Me6), ωB97M-V is off by a mean of 5 kJ/mol (3.1%), and passes the marks that were set beforehand.", "check_of_the_search": "Of 139 random reactions that were searched again, with 2.5 times the effort and other random starts, 0 of 263 species and 2 of 32 saddles came out over 4 kJ/mol lower. The largest fall in a barrier was 41 kJ/mol (13%). The reaction enthalpies moved by a mean of 0.1 kJ/mol (0.04%). That leaves out 1 whose repeat hadn't ended.", "products_less_reactants": {"enthalpy_at_298_K_kJ_per_mol": {"ωB97M-V": 304.5, "PBE0-D3(BJ)": 297.0, "r²SCAN-D4": 287.0, "ωB97M(2)": 305.0}, "agreement": "The 4 values agree on its sign. They span 18 kJ/mol, or 6% of ωB97M-V's.", "its_parts_kJ_per_mol": {"ωB97M-V electronic energy": 309.9, "spin–orbit shift": 0.0, "PBE0-D3(BJ) zero-point energy": -6.2, "heating to 298 K": 0.9}, "PBE0-D3(BJ)_entropy_at_298_K_J_per_mol_K": 283, "ωB97M-V_Gibbs_energy_at_1_bar_kJ_per_mol": {"298 K": 220, "500 K": 161, "700 K": 102}, "D3(BJ)_dispersion's_part_of_PBE0's_value_kJ_per_mol": 72.1}, "ceilings_on_the_rate": {"method": "A rough ceiling, as no path was searched: the equilibrium constant, times the rate at which the two products would rejoin if every collision of hard spheres 5 Å across did so, and at most kT/h. A barrier to rejoining, a change of spin or the need to line up makes the real rate lower, perhaps by powers of ten. It's the forward rate alone, in the high-pressure limit, so a small molecule at a reactor's pressure can be far slower, and a surface far faster. The rates aren't checked against measurements, and an error of 10 kJ/mol changes one 8-fold at 300 °C. The methods share their entropies, whose error can be tenfold too, and isn't in the spread.", "200 °C": {"log10_of_the_rate_per_s": {"ωB97M-V": -9.4, "PBE0-D3(BJ)": -8.5, "r²SCAN-D4": -7.4, "ωB97M(2)": -9.4}, "spread_across_methods_in_powers_of_ten": 2.0, "in_ωB97M-V": {"set_by": "the products' parting", "ΔH_kJ_per_mol": 302, "log10_of_the_prefactor_of_exp(−ΔH/RT)_per_s": 24.0}}, "300 °C": {"log10_of_the_rate_per_s": {"ωB97M-V": -3.5, "PBE0-D3(BJ)": -2.8, "r²SCAN-D4": -1.9, "ωB97M(2)": -3.5}, "spread_across_methods_in_powers_of_ten": 1.6, "in_ωB97M-V": {"set_by": "the products' parting", "ΔH_kJ_per_mol": 300, "log10_of_the_prefactor_of_exp(−ΔH/RT)_per_s": 23.9}}, "400 °C": {"log10_of_the_rate_per_s": {"ωB97M-V": 0.6, "PBE0-D3(BJ)": 1.2, "r²SCAN-D4": 2.0, "ωB97M(2)": 0.6}, "spread_across_methods_in_powers_of_ten": 1.4, "in_ωB97M-V": {"set_by": "the products' parting", "ΔH_kJ_per_mol": 299, "log10_of_the_prefactor_of_exp(−ΔH/RT)_per_s": 23.8}}}, "species": [{"species": "[Sc(OtBu)3]2", "name": "tris(tert-butoxo)scandium dimer", "formula": "C24H54O6Sc2", "spin": "singlet", "starts_relaxed": {"by the learned potential": 96, "by DFT, until clearly higher": 3}, "in_PBE0-D3(BJ)": {"bonds_to_the_centre": [{"ligand": "OtBu", "count": 2, "binds": "bridging", "distances_Å": {"Sc–O": [2.067, 2.069]}, "sum_of_those_bonds'_orders": 0.94, "ligand's_intrinsic_charge_e": -0.44}, {"ligand": "OtBu", "count": 4, "distances_Å": {"Sc–O": 1.878}, "bond_order": 0.89, "relaxed_force_constant_N_per_m": 319, "ligand's_intrinsic_charge_e": -0.46}], "angles_degrees": {"O–Sc–O": [80, 110, 115, 116, 119]}, "distance_between_the_centres_Å": 3.161, "bond_order_between_the_centres": 0.0, "centre's_charge_e": {"intrinsic": 1.36, "Bader": 2.1}, "dipole_moment_D": 0.77, "highest_filled_level_eV": -7.08, "orbital_gap_eV": 6.49, "zero_point_energy_kJ_per_mol": 1979.0, "entropy_at_298_K_J_per_mol_K": 1094, "strongest_harmonic_infrared_bands_[cm⁻¹,km/mol]": [[580, 564], [1070, 716], [1235, 697], [1253, 371], [3129, 557]], "atoms_Å": "Sc 0.000 0.000 0.000; C -0.628 2.575 -3.371; C 0.413 1.989 -2.429; C 1.715 1.710 -3.164; C 0.652 2.920 -1.249; O -0.088 0.754 -1.925; H -0.798 1.909 -4.222; H -1.577 2.713 -2.850; H -0.301 3.539 -3.765; H 2.137 2.628 -3.578; H 1.546 1.005 -3.981; H 2.444 1.270 -2.480; H 1.400 2.493 -0.573; H -0.275 3.081 -0.696; H 1.028 3.889 -1.581; C 3.623 -1.436 1.329; C 2.840 -0.153 1.582; C 3.695 1.060 1.233; C 2.399 -0.083 3.040; O 1.710 -0.152 0.763; H 3.005 -2.305 1.567; H 4.528 -1.480 1.939; H 3.910 -1.497 0.277; H 4.605 1.094 1.836; H 3.132 1.979 1.409; H 3.979 1.026 0.179; H 3.256 -0.073 3.717; H 1.777 -0.946 3.285; H 1.810 0.820 3.210; C -4.300 -1.317 -4.888; C -4.152 -0.439 -3.651; C -5.093 -0.917 -2.550; C -4.448 1.016 -3.999; O -2.840 -0.529 -3.187; H -4.068 -2.355 -4.639; H -3.607 -0.988 -5.665; H -5.315 -1.277 -5.289; H -4.863 -1.950 -2.285; H -6.136 -0.866 -2.870; H -4.974 -0.299 -1.659; H -3.760 1.363 -4.773; H -5.469 1.138 -4.365; H -4.319 1.646 -3.117; Sc -1.020 -0.827 -2.876; C -0.381 -3.433 -5.735; C 0.377 -2.131 -5.497; C 0.085 -1.141 -6.618; C 1.875 -2.400 -5.406; O -0.050 -1.579 -4.288; H -0.187 -4.133 -4.920; H -1.455 -3.238 -5.774; H -0.080 -3.905 -6.673; H 0.403 -1.529 -7.588; H 0.610 -0.201 -6.434; H -0.986 -0.933 -6.663; H 2.411 -1.470 -5.209; H 2.258 -2.832 -6.333; H 2.083 -3.093 -4.588; C -3.245 1.932 0.150; C -2.729 1.065 1.295; C -3.575 -0.200 1.406; C -2.765 1.841 2.605; O -1.407 0.700 1.026; H -2.643 2.839 0.066; H -3.177 1.385 -0.793; H -4.285 2.224 0.307; H -4.621 0.035 1.612; H -3.525 -0.765 0.472; H -3.198 -0.831 2.214; H -2.376 1.222 3.416; H -3.782 2.148 2.859; H -2.142 2.733 2.527; C -0.717 -3.124 0.866; C -0.606 -3.048 -0.649; C 0.710 -3.648 -1.122; C -1.788 -3.743 -1.308; O -0.634 -1.674 -1.029; H -1.640 -2.651 1.206; H 0.132 -2.618 1.337; H -0.712 -4.160 1.209; H 0.799 -3.552 -2.206; H 0.775 -4.706 -0.860; H 1.549 -3.123 -0.662; H -1.828 -4.798 -1.029; H -2.723 -3.267 -1.010; H -1.705 -3.695 -2.398"}}, {"species": "Sc(OtBu)3", "name": "tris(tert-butoxo)scandium", "formula": "C12H27O3Sc", "spin": "singlet", "starts_relaxed": {"by the learned potential": 48, "by DFT, until clearly higher": 2}, "in_PBE0-D3(BJ)": {"bonds_to_the_centre": [{"ligand": "OtBu", "count": 3, "distances_Å": {"Sc–O": 1.871}, "bond_order": 0.89, "relaxed_force_constant_N_per_m": 344, "ligand's_intrinsic_charge_e": -0.47}], "angles_degrees": {"O–Sc–O": [120]}, "centre's_charge_e": {"intrinsic": 1.41, "Bader": 2.1}, "dipole_moment_D": 0.03, "highest_filled_level_eV": -7.12, "orbital_gap_eV": 5.81, "zero_point_energy_kJ_per_mol": 986.4, "entropy_at_298_K_J_per_mol_K": 688, "strongest_harmonic_infrared_bands_[cm⁻¹,km/mol]": [[573, 238], [1071, 1060], [1233, 905], [3127, 270], [3131, 245]], "atoms_Å": "Sc 0.000 0.000 0.000; C -1.790 2.879 -2.167; C -0.677 2.991 -1.131; C -1.130 3.863 0.034; C 0.581 3.571 -1.766; O -0.389 1.713 -0.644; H -1.471 2.240 -2.993; H -2.055 3.858 -2.572; H -2.680 2.438 -1.714; H -1.371 4.875 -0.298; H -2.018 3.432 0.502; H -0.340 3.926 0.785; H 0.403 4.574 -2.158; H 1.383 3.625 -1.027; H 0.916 2.934 -2.587; C -1.846 -3.275 1.447; C -2.423 -2.078 0.701; C -3.450 -1.358 1.569; C -3.066 -2.530 -0.606; O -1.387 -1.189 0.403; H -1.370 -2.947 2.373; H -1.092 -3.772 0.833; H -2.623 -4.001 1.697; H -3.841 -0.487 1.041; H -4.285 -2.014 1.823; H -2.984 -1.019 2.496; H -3.455 -1.667 -1.149; H -3.888 -3.225 -0.424; H -2.326 -3.029 -1.234; C 3.619 -0.378 1.717; C 3.109 -0.927 0.390; C 3.932 -0.363 -0.763; C 3.172 -2.450 0.391; O 1.779 -0.530 0.227; H 3.552 0.712 1.723; H 4.660 -0.661 1.890; H 3.016 -0.766 2.540; H 3.860 0.726 -0.777; H 4.984 -0.641 -0.673; H 3.556 -0.744 -1.714; H 2.789 -2.842 -0.554; H 2.558 -2.849 1.201; H 4.196 -2.806 0.523"}}], "notes_on_the_results": {"remarks": ["The dimer is bridged by 2 OtBu."]}, "run_times": ["search over shapes, conformers and spins, with the learned potential OrbMol-v2, 2 runs (43 to 86 atoms): 465 to 2,197 s each on 4 vCPUs (AMD EPYC, Intel Xeon).", "PBE0-D3(BJ) relaxations and vibrations, in the DFT code (86 atoms): 242 s on one H200.", "single points in four functionals, with PBE0's charges and bond orders, in the DFT code (86 atoms): 77 s on one H200.", "PBE0-D3(BJ) relaxations and vibrations, in the DFT code (43 atoms): 772 s on 16 vCPUs (AMD EPYC).", "single points in four functionals, with PBE0's charges and bond orders, in the DFT code (43 atoms): 386 s on 16 vCPUs (AMD EPYC)."]}